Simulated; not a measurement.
{"material": "Mo(110) on RuO₂(110) (rutile structure)", "family": "metal films on ceramics with which they would react", "design": {"metal": "Mo(110)", "substrate": "RuO2(110)"}, "interface": "Mo(110) on RuO₂(110) (rutile structure)", "metal_structure": "bcc", "model": "A clean film on a clean face, at 0 K. It is strained to a common cell with at least six of its atoms to a layer, and never to a smaller one or a multiple of that, even where the two lattices match, so it usually meets the face at many different sites. The work of adhesion is the work to part them, or twice the metal's surface energy if that is less. The contact angle follows from it by the Young–Dupré equation.", "method": "r²SCAN+rVV10 with PAW at 450 eV, in the DFT code. The learned potential PET-MAD searched for the face's reconstruction and the film's placing, and DFT relaxed the lowest that it found, with the ceramic's lower half held and the film's outer layers rigid. There is no dipole correction. Each material's crystal and surface energy, and an insulator's band edges, were calculated once beforehand, and aren't among this design's timed runs.", "check_against_measurements": {"summary": "This method failed its check. On 45 pairs that would react, changes in the work of adhesion were 1.3 J/m² from those of liquid drops, mostly read at second hand, where 0.45 was allowed and predicting none gives 0.94. Under half of the large changes had the right sign. The drops' works were divided by 0.78, for temperature. A real drop lies on the products of its reaction, while this film lies on the unreacted crystal. The angle was not scored, and the height and any barrier are unchecked.", "properties": {}}, "caution": "Some of these results are doubtful; see the notes after them.", "work_of_adhesion_J_per_m2": 4.15, "work_to_part_J_per_m2": 4.15, "work_to_part_before_sides_relax_J_per_m2": 6.1, "work_to_part_by_PET_MAD_J_per_m2": 3.39, "given_back_as_sides_relax_J_per_m2": {"film": 0.4, "ceramic": 1.55}, "contact_angle_degrees": 77, "metal_surface_energy_J_per_m2": 3.37, "ceramic_surface_energy_mean_of_both_faces_J_per_m2": 1.71, "first_layer_above_highest_ceramic_atom_angstrom": 1.24, "first_layer_to_nearest_ceramic_atom": {"Mo–O": {"least_angstrom": 1.86, "mean_angstrom": 2.3, "film_atoms": 8, "film_atoms_near_the_least": 6, "near_means_within_angstrom": 0.35}, "Mo–Ru": {"least_angstrom": 2.25, "mean_angstrom": 2.78, "film_atoms": 8, "film_atoms_near_the_least": 1, "near_means_within_angstrom": 0.35}}, "in_the_top_angstrom_of_a_cell_of_the_bare_face": "1 O", "area_angstrom2": 58.8, "film_principal_strains": [0.0473, 0.0048], "angle_as_laid_between_film_shortest_in_plane_bond_and_face_shortest_repeat_degrees": 34.2, "k_mesh": [4, 3, 1], "crystals": ["RuO₂ is indexed in P42/mnm, with a = 4.467 Å, c = 3.104 Å, as DFT relaxed it. It started from the Crystallography Open Database's entry 9007541, which PET-MAD relaxed first."], "structure_relaxed_by_PET_MAD": {"cell_angstrom": [[-6.317, 0.0, 0.0], [0.0, -9.311, 0.0], [0.0, 0.0, 27.67]], "elements": ["O", "O", "O", "Ru", "Ru", "Ru", "Ru", "Ru", "Ru", "O", "O", "O", "O", "O", "O", "O", "O", "O", "O", "O", "O", "Ru", "Ru", "Ru", "Ru", "Ru", "Ru", "O", "O", "O", "O", "O", "O", "O", "O", "O", "O", "O", "O", "Ru", "Ru", "Ru", "Ru", "Ru", "Ru", "O", "O", "O", "O", "O", "O", "O", "O", "O", "Mo", "Mo", "Mo", "Mo", "Mo", "Mo", "Mo", "Mo", "Mo", "Mo", "Mo", "Mo", "Mo", "Mo", "Mo", "Mo", "Mo", "Mo", "Mo", "Mo", "Mo", "Mo", "Mo", "Mo", "Mo", "Mo", "Mo", "Mo", "Mo", "Mo", "Mo", "Mo"], "positions_angstrom": [[-3.16, -6.209, 5.5], [-3.16, -3.105, 5.5], [-3.16, -0.001, 5.5], [-0.001, -6.209, 6.749], [-0.001, -3.105, 6.749], [-0.001, -0.002, 6.749], [-3.16, -4.657, 6.582], [-3.16, -1.553, 6.582], [-3.16, -7.761, 6.582], [-5.114, -4.657, 6.62], [-5.114, -1.553, 6.62], [-5.114, -7.761, 6.62], [-1.205, -4.658, 6.62], [-1.205, -1.554, 6.62], [-1.205, -7.761, 6.62], [-3.159, -6.208, 7.896], [-3.159, -3.104, 7.896], [-3.159, -0.001, 7.896], [-0.0, -6.208, 8.608], [-0.0, -3.104, 8.608], [-0.0, -0.0, 8.608], [-3.159, -6.208, 9.824], [-3.159, -3.104, 9.824], [-3.159, 0.0, 9.824], [0.0, -4.656, 9.824], [0.0, -1.552, 9.824], [0.0, -7.76, 9.824], [-1.929, -4.656, 9.824], [-1.929, -1.552, 9.824], [-1.929, -7.76, 9.824], [-4.388, -4.656, 9.824], [-4.388, -1.552, 9.824], [-4.388, -7.76, 9.824], [0.003, -6.207, 11.084], [0.001, -3.115, 11.084], [0.001, 0.013, 11.086], [-3.156, -6.212, 11.726], [-3.154, -3.106, 11.729], [-3.155, 0.004, 11.734], [-0.001, -6.21, 13.386], [0.0, -3.053, 13.232], [-0.001, -0.061, 13.239], [-3.157, -4.656, 12.908], [-3.158, -1.554, 12.91], [-3.16, -7.762, 12.923], [-5.078, -4.614, 13.386], [-5.062, -1.555, 13.017], [-5.08, -7.809, 13.399], [-1.239, -4.614, 13.392], [-1.257, -1.557, 13.021], [-1.24, -7.808, 13.393], [-3.16, -6.199, 14.042], [-3.163, -3.117, 14.318], [-3.162, 0.001, 14.322], [-9.476, -10.874, 15.709], [-7.79, -8.555, 15.436], [-9.48, -15.544, 15.897], [-7.785, -13.186, 15.43], [-6.323, -10.875, 15.564], [-11.168, -8.556, 15.439], [-6.315, -15.53, 15.643], [-11.172, -13.184, 15.429], [-11.066, -10.876, 17.72], [-9.479, -8.565, 17.748], [-11.076, -15.532, 17.825], [-9.481, -13.189, 17.74], [-7.892, -10.877, 17.723], [-6.32, -8.56, 17.733], [-7.882, -15.533, 17.824], [-6.322, -13.192, 17.73], [-9.481, -10.876, 19.947], [-7.902, -8.548, 19.947], [-9.481, -15.531, 19.947], [-7.902, -13.204, 19.947], [-6.323, -10.876, 19.947], [-11.061, -8.548, 19.947], [-6.323, -15.531, 19.947], [-11.061, -13.204, 19.947], [-11.061, -10.876, 22.17], [-9.481, -8.548, 22.17], [-11.061, -15.531, 22.17], [-9.481, -13.203, 22.17], [-7.902, -10.876, 22.17], [-6.323, -8.548, 22.17], [-7.902, -15.531, 22.17], [-6.323, -13.203, 22.17]]}, "structure_relaxed_by_DFT": {"cell_angstrom": [[-6.317, 0.0, 0.0], [0.0, -9.311, 0.0], [0.0, 0.0, 27.67]], "elements": ["O", "O", "O", "Ru", "Ru", "Ru", "Ru", "Ru", "Ru", "O", "O", "O", "O", "O", "O", "O", "O", "O", "O", "O", "O", "Ru", "Ru", "Ru", "Ru", "Ru", "Ru", "O", "O", "O", "O", "O", "O", "O", "O", "O", "O", "O", "O", "Ru", "Ru", "Ru", "Ru", "Ru", "Ru", "O", "O", "O", "O", "O", "O", "O", "O", "O", "Mo", "Mo", "Mo", "Mo", "Mo", "Mo", "Mo", "Mo", "Mo", "Mo", "Mo", "Mo", "Mo", "Mo", "Mo", "Mo", "Mo", "Mo", "Mo", "Mo", "Mo", "Mo", "Mo", "Mo", "Mo", "Mo", "Mo", "Mo", "Mo", "Mo", "Mo", "Mo"], "positions_angstrom": [[-3.16, -6.209, 5.5], [-3.16, -3.105, 5.5], [-3.16, -0.001, 5.5], [-0.001, -6.209, 6.749], [-0.001, -3.105, 6.749], [-0.001, -0.002, 6.749], [-3.16, -4.657, 6.582], [-3.16, -1.553, 6.582], [-3.16, -7.761, 6.582], [-5.114, -4.657, 6.62], [-5.114, -1.553, 6.62], [-5.114, -7.761, 6.62], [-1.205, -4.658, 6.62], [-1.205, -1.554, 6.62], [-1.205, -7.761, 6.62], [-3.159, -6.208, 7.896], [-3.159, -3.104, 7.896], [-3.159, -0.001, 7.896], [-0.0, -6.208, 8.608], [-0.0, -3.104, 8.608], [-0.0, -0.0, 8.608], [-3.159, -6.208, 9.824], [-3.159, -3.104, 9.824], [-3.159, 0.0, 9.824], [0.0, -4.656, 9.824], [0.0, -1.552, 9.824], [0.0, -7.76, 9.824], [-1.929, -4.656, 9.824], [-1.929, -1.552, 9.824], [-1.929, -7.76, 9.824], [-4.388, -4.656, 9.824], [-4.388, -1.552, 9.824], [-4.388, -7.76, 9.824], [0.0, -6.208, 11.067], [0.0, -3.115, 11.088], [0.0, 0.011, 11.088], [-3.161, -6.208, 11.72], [-3.16, -3.108, 11.713], [-3.16, 0.007, 11.715], [-0.003, -6.207, 13.403], [-0.001, -3.043, 13.268], [-0.001, -0.061, 13.268], [-3.161, -4.658, 12.874], [-3.16, -1.552, 12.837], [-3.161, -7.756, 12.881], [-5.069, -4.605, 13.383], [-5.042, -1.552, 13.01], [-5.07, -7.81, 13.387], [-1.252, -4.604, 13.38], [-1.276, -1.552, 13.009], [-1.25, -7.81, 13.377], [-3.159, -6.204, 14.028], [-3.158, -3.1, 14.329], [-3.158, -0.007, 14.329], [-9.473, -10.865, 15.72], [-7.804, -8.574, 15.426], [-9.476, -15.522, 15.883], [-7.804, -13.151, 15.427], [-6.317, -10.865, 15.593], [-11.145, -8.575, 15.428], [-6.314, -15.52, 15.65], [-11.145, -13.152, 15.428], [-11.057, -10.863, 17.716], [-9.473, -8.523, 17.743], [-11.067, -15.519, 17.823], [-9.472, -13.203, 17.743], [-7.889, -10.863, 17.717], [-6.314, -8.527, 17.715], [-7.879, -15.519, 17.821], [-6.312, -13.2, 17.716], [-9.472, -10.862, 19.925], [-7.893, -8.534, 19.925], [-9.472, -15.518, 19.925], [-7.893, -13.19, 19.925], [-6.314, -10.862, 19.925], [-11.052, -8.534, 19.925], [-6.314, -15.518, 19.925], [-11.052, -13.19, 19.925], [-11.052, -10.862, 22.148], [-9.472, -8.534, 22.148], [-11.052, -15.518, 22.148], [-9.472, -13.19, 22.148], [-7.893, -10.862, 22.148], [-6.314, -8.534, 22.148], [-7.893, -15.518, 22.148], [-6.314, -13.19, 22.148]]}, "notes_on_the_results": {"known_limit": "The work to part is the strained film's, while the metal's surface energy is the unstrained one. The contact angle, the cap on the work of adhesion and any interface energy therefore mix the two, and may be biased where the strain changes the film's area by over 5%, as it does in this cell. The size of that bias wasn't calculated. There is no Hubbard U, and no spin unless the metal is a magnet, so the oxide's metal ions at the cut face may be poorly described. ", "warnings": ["The ceramic itself would cleave for less than the work of adhesion, at 3.43 J/m².", "By PET-MAD's energies of known phases, these two would react, by 0.57 eV an atom. This is their contact before any new phase has grown."]}, "run_times": ["search of a film's placings with PET-MAD (86 atoms): 174 s on 16 vCPUs (AMD EPYC).", "r²SCAN+rVV10 relaxation of a slab, 5 runs (32 to 86 atoms): 38 to 479 s each on 16 vCPUs (AMD EPYC, Intel Xeon)."]}